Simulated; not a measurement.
{"formula": "PbGd2Br2", "space_group": "P-3m1", "property": "effective masses", "method": {"name": "r²SCAN+rVV10 without spin–orbit coupling or phonons, as the bare bands' conductivity masses, averaged over each edge's carriers at 300 K", "program": "The DFT code and BoltzTraP2 26.3.1", "known_error": "We have no test on magnets, whose masses depend strongly on the functional."}, "notes": ["A carrier's mass is the harmonic mean over directions.", "The distance to the next band is the least at one k-point, among the states within 0.1 eV of the edge.", "Spin–orbit coupling splits a degenerate valence top, and can make the holes' density-of-states mass lighter.", "The moments are held in their order, which a real crystal may have lost at 300 K. Another order, even of nearly the same energy, can halve or double a heavy mass.", "The remaining notes are on the crystal's structure and ground state.", "Without spin–orbit coupling, the gap in r²SCAN+rVV10 of a compound of Pb, Bi or Po can be far wider than the real one, as it is in PbTe and Bi₂Te₃.", "With spin–orbit coupling a gap in r²SCAN+rVV10 is usually too narrow, so it needn't be nearer the real one than the gap without.", "r²SCAN+rVV10 can choose the wrong magnetic order, or give one to a crystal that really has none."], "caution": "Some of these results are doubtful; see the notes after them.", "values": {"electron_mass_mₑ": 0.35, "electron_masses_by_direction_mₑ": {"in the ab plane": 0.27, "along c": 0.96}, "electron_density_of_states_mass_mₑ": 1.1, "effective_density_of_conduction_states_at_300_K_per_cm3": 3e+19, "conduction_bottom_at": "M", "distance_to_the_next_conduction_band_of_its_spin_eV": 0.75, "hole_mass_mₑ": 0.93, "hole_masses_by_direction_mₑ": {"in the ab plane": 0.63, "along c": 16}, "hole_density_of_states_mass_mₑ": 2.2, "effective_density_of_valence_states_at_300_K_per_cm3": 8.1e+19, "valence_top_at": "Γ", "distance_to_the_next_valence_band_of_its_spin_eV": 0.0}, "structure": {"cell": {"a": 4.34, "c": 9.833}, "sites": [["Pb", "1a", 0, 0, 0], ["Gd", "2d", "1/3", "2/3", 0.1804], ["Br", "2d", "1/3", "2/3", 0.6519]], "relaxed_in": "r²SCAN+rVV10", "starting_structure": "a calculated one from the Alexandria database"}, "ground_state": {"method": "r²SCAN+rVV10", "program": "dft", "energy_above_hull_meV_per_atom": 43, "magnetic_order": "antiferromagnetic"}, "notes_on_the_results": {"notes": ["Spin–orbit coupling, which is left out, takes much of r²SCAN+rVV10's gap, so the real masses may be far from these, and even several times lighter.", "Two bands of one spin meet at the valence top, to within 5 meV."]}, "run_times": {"this_property": ["r²SCAN+rVV10 single point with band energies (5 atoms, 243 k-points, bands at 54 k-points, spin-polarised): 42 s on 4 vCPUs (Intel Xeon).", "r²SCAN+rVV10 single point with band energies, 5 runs (5 atoms, 243 k-points, spin-polarised): from 16 s to 24 s (both of those: bands at 320 k-points) on 16 vCPUs, summing to 94 s.", "BoltzTraP2, band interpolation and Boltzmann transport (5 atoms, 6 bands, 728 irreducible k-points): 46 s on 4 vCPUs (AMD EPYC).", "Together these used 31 vCPU-minutes."]}}